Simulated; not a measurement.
{"formula": "Lu2CoGa8", "space_group": "P4/mmm", "property": "relaxed structure and formation energy", "method": {"name": "r²SCAN", "program": "dft", "known_error": "On alloys and other crystals with few anions or none in our tests, it missed measured formation enthalpies by 0.05 eV per atom and volumes by 1.5% on average. Its competing phases and elements may have used one too. Put on one zero, their energies agreed within 0.13 meV per atom in nine of ten, but about one magnetic run in fifty ended in another state."}, "notes": ["A learned potential took the relaxation's first steps, and DFT finished it. No distortion of lower symmetry was looked for, except any that an order of spins or orbitals brings, so the crystal may be unstable against one.", "The hull is built from a list of measured and predicted phases of these elements, in the same method. Most of those were relaxed by a learned potential and then loosely by DFT, which in a few left the potential's cell as it was.", "In our tests the cohesive energies of 22 transition metals missed by 0.4 eV per atom on average, and a compound carries its elements' errors in proportion.", "The states at the Fermi level are averaged over about 0.1 eV.", "A label such as Ga1 counts that element's sites, in the structure's order.", "Our list of phases has no other structure of this formula, so none was compared.", "r²SCAN puts the magnetic metals Cr, Fe and Co too low in energy beside many of their compounds, so one that has been made can seem unstable, most of all where that element is among its competing phases. In our tests, the formation energies of CoSb, Co₂P, Zr₂Co, HfCo₂, FeGe, FeSi and Cr₃Si lay about 0.1 to 0.2 eV per atom above measured ones, but those of Pt's alloys with Cr or Fe (CrPt₃, FePt, FePt₃ and Fe₃Pt) lay about as far below."], "values": {"formation_energy_eV_per_atom": -0.459, "energy_above_hull_meV_per_atom": 0, "cohesive_energy_eV_per_atom": 3.74, "band_gap_eV": 0.0, "states_at_fermi_level_per_eV_per_atom": 0.35, "unenhanced_sommerfeld_coefficient_mJ_per_K2_per_mol_of_atoms": 0.82, "density_g_per_cm3": 8.61, "volume_Å3_per_atom": 16.94, "magnetic_order": "none", "dimensions_of_bonding": 3, "is_polar": false, "nearest_neighbours_Å": {"Co–Ga": 2.44, "Ga–Ga": 2.55, "Lu–Ga": 2.92}, "neighbours": {"Lu": "12 Ga (4 at 2.92, 4 at 2.93 and 4 at 2.94 Å)", "Co": "8 Ga at 2.44 Å [cube]", "Ga1": "8 Ga (4 at 2.93 and 4 at 2.97 Å) and 4 Lu at 2.94 Å [cuboctahedron]", "Ga2": "8 Ga (4 at 2.89 and 4 at 2.97 Å) and 4 Lu at 2.93 Å [cuboctahedron]", "Ga3": "2 Co at 2.44 Å, 7 Ga (1 at 2.55, 2 at 2.89 and 4 at 2.93 Å) and 2 Lu at 2.92 Å"}, "shortest_distances_of_other_pairs_Å": {"Lu–Co": 3.33}, "lowest_mixture_of_other_formulas": [{"formula": "LuCoGa5", "space_group": "P4/mmm", "share_of_atoms": 0.636, "formation_energy_eV_per_atom": -0.431, "structure_is_from": "the Materials Project"}, {"formula": "LuGa3", "space_group": "Pm-3m", "share_of_atoms": 0.364, "formation_energy_eV_per_atom": -0.503, "structure_is_from": "the Materials Project"}], "energy_above_that_mixture_meV_per_atom": -2}, "measured": ["Measurements find no magnetic order, by magnetisation, on a single crystal (quoted by Joshi et al., arXiv:0903.1607, 2009).", "The measured Debye temperature is 301 K, from the heat capacity's T³ term, on single crystals (Joshi et al., arXiv:0903.1607, 2009).", "The measured Sommerfeld coefficient is 4 mJ/K² per mole of formula units, from 1.8 to 10 K, from the heat capacity, on single crystals (Joshi et al., arXiv:0903.1607, 2009).", "Measured: Sommerfeld coefficient 0.364 mJ/(K² mol of atoms) (from 1.8 to 10 K, from the heat capacity, on single crystals)."], "structure": {"cell": {"a": 4.149, "c": 10.829}, "sites": [["Lu", "2g", 0, 0, 0.3073], ["Co", "1a", 0, 0, 0], ["Ga", "2e", 0, 0.5, 0.5], ["Ga", "2h", 0.5, 0.5, 0.3037], ["Ga", "4i", 0, 0.5, 0.118]], "relaxed_in": "r²SCAN", "before_relaxation": {"source": "a calculated one from the Materials Project", "space_group": "P4/mmm", "cell": {"a": 4.146, "c": 10.872}, "sites": [["Lu", "2g", 0, 0, 0.3063], ["Co", "1a", 0, 0, 0], ["Ga", "2e", 0, 0.5, 0.5], ["Ga", "2h", 0.5, 0.5, 0.3051], ["Ga", "4i", 0, 0.5, 0.1173]]}}, "notes_on_the_results": {"notes": ["The formation energy is relative to hcp Lu (ferromagnetic in r²SCAN, unlike the real metal; the moments lower it by about 25 meV per atom), ferromagnetic fcc Co (lower in r²SCAN than its usual form) and α-Ga.", "The relaxed crystal is itself among the listed phases, one from the Materials Project, and the Materials Project or the COD lists a sample in its space group.", "No lower state came from starting with parallel or opposed spins."]}, "run_times": {"relaxation_and_ground_state": ["r²SCAN single point, 7 runs (11 atoms): from 12 s (200 k-points, light settings) to 25 s (196 k-points, spin-polarised, light settings) on 4 vCPUs (AMD EPYC), summing to 2.0 min.", "r²SCAN single point, 3 runs (22 atoms, spin-polarised, light settings): from 13 s (98 k-points) to 16 s (128 k-points) on 16 vCPUs (AMD EPYC), summing to 43 s.", "r²SCAN relaxation (11 atoms, 196 k-points, 5 steps): 9 s on 16 vCPUs (AMD EPYC).", "r²SCAN single point with band energies (11 atoms, 256 k-points, bands at 126 k-points): 13 s on 16 vCPUs (AMD EPYC).", "Together these used 25 vCPU-minutes."]}}